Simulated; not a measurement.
{"formula": "NbV2Au2", "space_group": "I4/mmm", "property": "optical response and colour of a metal", "method": {"name": "r²SCAN", "program": "dft", "known_error": "In our tests on 21 metals, its reflectance near 633 nm missed the measured one by 4 percentage points in the median, but by 19 to 28 in copper, TiN and AuAl₂, and in an earlier test by 38 in VN."}, "notes": ["The spectrum is that of independent particles, without local fields or spin–orbit coupling. The free electrons' damping isn't calculated, but taken as 0.1 eV. The transitions between bands are smeared by 0.1 eV, and their lifetimes, which would smooth peaks and dips, are left out.", "A reflectance is a flat surface's at normal incidence, and the colour is that of its mirror reflection in daylight. They and ε are means over polarisations. The film is free-standing and has that mean ε, and the sunlight is AM1.5G. The sphere is far smaller than the wavelength, and a value for a range is a mean over photon energy.", "r²SCAN puts the filled d bands of Au too high, so any transitions from them begin too low, in a true metal by some tenths of an eV. These are the figures of the magnetic order that is given, and can change much with that order. The plasma energy and colour can be far off if the moments are false.", "The lowest plasmon is taken as the first energy at which ε₁ rises through zero with an ε₂ under 2, or under 5 if that zero is sharp. The strongest peak of energy loss can lie far higher. Over 8 eV ε₁ often grazes zero, so the plasmon can be many eV wide, and another zero could have counted. Its energy hasn't been tested against measurement.", "The remaining notes are on the crystal's structure and ground state.", "r²SCAN can give a metal moments that are too large, or that the real one lacks, and can choose the wrong order.", "r²SCAN's large moments on V made several metals' volumes over 5% too large in our tests."], "values": {"unscreened_plasma_energy_of_free_electrons_eV": 3.3, "polarisation_of_plasmon_and_onset": "across c", "lowest_plasmon_eV": 12.23, "interband_onset_eV": null, "reflectance_percent": {"450 nm": 59, "550 nm": 59, "633 nm": 57, "650 nm": 57}, "permittivity_at_633_nm": {"ε1": 6.3, "ε2": 30}, "interband_ε2": {"0.5 eV": 57, "0.75 eV": 44, "1 eV": 38, "1.25 eV": 34, "1.5 eV": 32, "2 eV": 30, "3 eV": 18, "5 eV": 10}, "colour_CIELAB": {"L*": 81, "a*": 0, "b*": -1, "C*": 1}, "sunlight_absorbed_by_an_opaque_piece_percent": 41, "daylight_through_a_10_nm_film_percent": 15, "width_of_hyperbolic_range_eV": null, "absorption_of_a_small_sphere_in_water_um2_per_um3": {"400 to 700 nm": 11, "700 to 1350 nm": 3.9}, "mean_interband_ε2_from_800_to_2500_nm": 40}, "structure": {"cell": {"a": 3.284, "c": 15.122}, "sites": [["Nb", "2a", 0, 0, 0], ["V", "4e", 0, 0, 0.4028], ["Au", "4e", 0, 0, 0.1952]], "relaxed_in": "r²SCAN", "starting_structure": "a calculated one from the Open Quantum Materials Database"}, "ground_state": {"method": "r²SCAN", "program": "dft", "energy_above_hull_meV_per_atom": 24, "magnetic_order": "antiferromagnetic"}, "notes_on_the_results": {"notes": ["The free electrons' plasma energy is 3.30 eV (3.5 across c and 2.8 along c). The plasmon is given for light polarised across c, where the crystal conducts best. That polarisation's ε₁ first rises through zero at 0.65 eV, but with an ε₂ of 50 that is too damped to count as a plasmon. The lowest zero that is sharp, or has little loss, is the plasmon at 12.23 eV.", "For light polarised across c, the ε₂ of the transitions between bands is already over 1 at 0.3 eV, the lowest energy that is looked at, so no onset is given. A clear window, in which it stays under 1 just above the plasmon, is looked for only where the plasmon lies under 5 eV.", "At 633 nm, depending on the polarisation, it reflects 57% across c and 59% along c, a contrast of 3 points by the unrounded values.", "The absorption of a small sphere of it in water has no strong, clear peak between 0.5 and 5 eV, but rises to 54 μm² per μm³ by 5 eV. The sphere's plasmon needs ε₁ near −3.5 and a small ε₂.", "From 2.14 eV to 2.60 eV, ε₁ is negative for one polarisation and positive for another, and that is the widest of several such stretches. But to count as hyperbolic it has to be larger in size than ε₂ in both, and no such range is 0.05 eV wide. Within that stretch it comes nearest at 2.37 eV, where ε is 2.3 + 26i across c and −4.4 + 28i along c.", "The order of its spins splits polarisations that the structure makes alike, so its contrast between polarisations and any hyperbolic range may owe something to that order, and aren't given as values."]}, "run_times": {"this_property": ["r²SCAN single point with independent-particle optics (10 atoms, 576 k-points, 288-point k-mesh for the optics, 160 bands, k·p interpolation between the k-points, spin-polarised): 87 s on 16 vCPUs (AMD EPYC)."]}}